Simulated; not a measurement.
{"formula": "CaNiRuB2", "space_group": "I-4m2", "property": "orbital make-up of the electronic states", "method": {"name": "r²SCAN, with Löwdin's projections of the states", "program": "our DFT code", "known_error": "In our tests on 61 crystals, our DFT code and VASP agreed within 0.05 eV on a centre and 1 point on a share nine times in ten, but another choice of orbitals often changes a share by 10 to 60% of itself, and typically moves a centre by 0.1 eV, or by 0.3 for an early metal's d and 0.7 for a metal's p."}, "notes": ["Our DFT code projects the states on free atoms' orbitals, made orthogonal by Löwdin's method, and our own script averages over energy, so counts and shares are approximate.", "A shell's centre is the mean energy of the middle 80% of its filled states, over all its element's atoms, and its marks are the means around their 10% and 90% points. Its count includes its share of the bonds, so a formally empty shell has one too.", "Energies are from the Fermi level, and states are counted down to −12 eV, or −17 for B 2p. A shell may have gaps between its marks, so its centre is a mean and needn't be a level. Weight in a distant band can pull a mark far out, and the centre too.", "Densities of states are of both spins, and are converged to about 5%, except beside narrow peaks and in dips. Those at the Fermi level are averaged over about 0.1 eV, so beside a steep edge they take in its tail.", "The rest of the states lies in shells that aren't named, such as most elements' outer s, or in no orbital, as between the atoms. Most metals' empty p shells aren't projected on, so their neighbours' counts and shares take in part of that weight.", "The empty d shell of Ca is projected on for the shares, and not for the counts.", "The d shell of Ca is wide enough to take in part of the neighbours' states, so its weight at the Fermi level can be too high."], "structure": {"cell": {"a": 3.706, "c": 9.982}, "sites": [["Ca", "2a", 0, 0, 0], ["Ni", "2c", 0, 0.5, 0.25], ["Ru", "2d", 0, 0.5, 0.75], ["B", "4e", 0, 0, 0.3361]], "relaxed_in": "r²SCAN", "starting_structure": "a calculated one from the Alexandria database"}, "values": {"filled_shells": {"Ni 3d": {"electrons_per_atom": 8.8, "centre_eV": -2.53, "lower_mark_eV": -4.5, "upper_mark_eV": -1.2}, "Ru 4d": {"electrons_per_atom": 7.4, "centre_eV": -3.38, "lower_mark_eV": -6.5, "upper_mark_eV": -1.1}, "B 2p": {"electrons_per_atom": 2.6, "centre_eV": -3.43, "lower_mark_eV": -5.6, "upper_mark_eV": -1.1}}, "states_at_the_fermi_level_per_eV_per_atom": 0.14, "mean_states_per_eV_per_atom_in_ranges_from_the_fermi_level": {"−1.5 to 0 eV": 0.51, "−0.3 to 0 eV": 0.19, "0 to 0.3 eV": 0.11, "0 to 1.5 eV": 0.33}, "shares_at_the_fermi_level_percent": {"B 2p": 40, "Ni 3d": 23, "Ru 4d": 15, "Ca 3d": 14, "the rest": 7}, "states_at_the_fermi_level_per_eV_per_atom_of_its_element": {"Ca 3d": 0.099, "Ni 3d": 0.16, "Ru 4d": 0.1, "B 2p": 0.14}}, "ground_state": {"method": "r²SCAN", "program": "our DFT code", "energy_above_hull_meV_per_atom": 0, "magnetic_order": "none"}, "notes_on_the_results": {"notes": ["Within 1.5 eV of the Fermi level the density of states, per eV and atom and averaged over about 0.1 eV, is highest (1.05) at −1.30 eV. Within 1.5 eV of the Fermi level it is lowest (0.10) at +0.20 eV."]}, "run_times": {"this_property": ["Our DFT code, r²SCAN single point with density of states, 2 runs (5 atoms, 10×10×10 k-mesh, 19×19×19 k-mesh for the density of states): 34 to 46 s each on 4 vCPUs (AMD EPYC).", "Of these, the runs added for the analysis of the shells (methods run: r²SCAN) used 3.1 vCPU-minutes.", "Of these, the runs added for the analysis of the Fermi level (methods run: r²SCAN) used 2.3 vCPU-minutes.", "A calculation may also rest on runs that weren't added for it."]}}